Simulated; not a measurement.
{"formula": "Ba3MgIr2O9", "space_group": "P6_3/mmc", "property": "Bader charges", "method": {"name": "r²SCAN, with Bader's analysis of the density", "program": "our DFT code", "known_error": "In our tests on over 100 crystals, our DFT code's and VASP's mean charges of an element differed by 0.01 e in the median, and by about 0.3 e at most, in perchlorates, where our DFT code's match a calculation with all the electrons."}, "notes": ["Sites are numbered by element in the order of the structure's list, and are given only where an element's atoms differ by 0.05 e or more.", "A Bader charge is not an oxidation state: in a salt it's usually smaller, and in an alloy it also counts how the atoms share the space.", "Our own script averages the atoms' charges, and gives any maximum of the density on a bond between two like atoms of a non-metal or metalloid to those atoms.", "Electrons between the atoms, as in an electride, count as an atom's unless the density has a maximum there.", "The values leave out spin–orbit coupling.", "The remaining notes are on the crystal's structure and ground state.", "Without a U, r²SCAN can turn an insulating oxide or halide with moments into a metal.", "The magnetic orders were compared without spin–orbit coupling, which is strong on Ir, and can change which is lowest.", "r²SCAN can give a metal moments that are too large, or that the real one lacks, and can choose the wrong order."], "caution": "The crystal's structure or ground state is in some doubt; see the notes after the results.", "values": {"mean_charges_e": {"Ba": 1.61, "Mg": 1.78, "Ir": 1.9, "O": -1.16}, "charges_of_unlike_sites_e": {"O1": -1.07, "O2": -1.2}, "mean_basin_volumes_Å3": {"Ba": 21.6, "Mg": 4.6, "Ir": 10.9, "O": 12.5}}, "structure": {"cell": {"a": 5.759, "c": 14.18}, "sites": [["Ba", "2b", 0, 0, 0.25], ["Ba", "4f", "1/3", "2/3", 0.0849], ["Mg", "2a", 0, 0, 0], ["Ir", "4f", "1/3", "2/3", 0.6602], ["O", "6h", 0.5099, 0.0198, 0.25], ["O", "12k", 0.1728, 0.3456, 0.5832]], "relaxed_in": "r²SCAN", "starting_structure": "a calculated one from the Materials Project"}, "ground_state": {"method": "r²SCAN", "program": "our DFT code", "energy_above_hull_meV_per_atom": 6, "magnetic_order": "antiferromagnetic"}, "notes_on_the_results": {"notes": ["The remaining notes are on the crystal's structure and ground state.", "Spin–orbit coupling takes the ground state's density of states at the Fermi level from 0.18 to 0.54 per eV per atom. So large a change may come from a sharp peak, and is then unreliable.", "By the formula's charges, its Ir has four 5d electrons, and in an octahedron spin–orbit coupling usually leaves such an ion with no moment (J = 0). So the real crystal may well have no moments on Ir, and no order of them. In our tests K₂OsBr₆ and Ba₂YIrO₆ kept their moments even with the coupling, though both are really non-magnetic (Warzanowski et al., doi:10.1103/PhysRevB.108.125120, 2023; and Hammerath et al., arXiv:1707.06027, 2017).", "Spin–orbit coupling takes the ground state's largest spin moment from 0.34 to 0.23 μB."]}, "run_times": {"this_property": ["Our DFT code, r²SCAN single point with Bader charges (60 atoms, 200 k-points, spin-polarised): 9.2 min on 16 vCPUs (AMD EPYC)."]}}